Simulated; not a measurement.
{"guest": "O", "face": "Mo₃Si(110)", "about": "O on the face and between the atoms under it. That bears on whether it gathers at the face of a growing film of Mo3Si, or is buried in it. The face was cut from the crystal with a = 4.89 Å, with Si outermost.", "coverage": "3 O atoms in the cell, or 4.4 on each nm². One goes under the face while the others stay on their sites.", "method": "Plane-wave PAW DFT in VASP 6.6.1, with its usual datasets at 450 eV. rev-vdW-DF2 made the structures, from the proposals of the learned potential PET-MAD. RPBE, BEEF-vdW and r²SCAN+rVV10 are single points on those, with all lengths scaled to each one's own lattice. The face is an ideal one, in a small cell with no other defect, and energies are electronic unless they say otherwise. The slab is Mo36Si16, 10.1 Å thick with its lowest 16 atoms held, in a cell of 0.68 nm² by 23.9 Å. Its k-mesh is 3×3 for structures and 4×4 shifted for energies, which are extrapolated from a Gaussian smearing of 0.2 eV, and have a dipole correction. The slab's runs have no spin, and each state was tested for a magnet from one start in rev-vdW-DF2. Against rev-vdW-DF2's, lengths are +0.8% in RPBE, +0.4% in BEEF-vdW, -0.2% in r²SCAN+rVV10. A depth is measured from the surface that a ball of radius 4 Å traces as it rolls over the film's nuclei. An atom is on the face where that is negative, shallow down to 2.15 Å, and deep from there to 4.3 Å.", "search": "PET-MAD relaxed 64 layers on the lone atom's sites, and DFT 3 of them. The layer is the lowest whose atoms all stay apart and on the face. The atom that goes under is PET-MAD's most weakly bound, among those whose removal moves no other by over 0.9 Å, if there are any. PET-MAD relaxed 480 starts of that atom, on the face and under it, and found 91 minima that leave the other atoms on their sites. DFT relaxed the lowest few of each zone, and also started in up to three shallow holes where PET-MAD has no minimum. A zone's state is the lowest that ended there. Any structure in which whole planes of the film had slid was set aside, even if lower, since these values are for the unfaulted film. PET-MAD then tried 65 bands between near minima, and 48 pushes of the atom. A top is the highest saddle that DFT converged on the lowest route that was found between two states, and was followed down on both sides. A route may begin at any site on the face whose depth is less than −0.8 Å, since moves along the face are taken to be easier. A lower state or route may exist, and a hop this near the face needn't have the bulk's barrier. Last, as a test, each buried state with a film atom over 0.6 Å off its clean site was shaken at random, by about 0.08 Å an atom, and relaxed again. One such shake can miss an unstable state.", "known_errors": ["Our check against measurements, mostly quoted ones, had only lone atoms in pure metals, with no halogen and only two on a lattice site. It added the interstitials' zero-point energies. For the deepest H's energy against the enthalpy of solution in the bulk, in 14 cases (H), rev-vdW-DF2 was off by a mean 0.11 eV (24% of their mean size), and by 21% in the changes between them, which met our mark. The first figure is 42% in RPBE, 52% in BEEF-vdW and 23% in r²SCAN+rVV10. For the face's state against the deepest, beside the enthalpy of segregation, in 15 cases (C, S, Si and H), rev-vdW-DF2 was off by a mean 0.29 eV (23% of their mean size), and by 56% in the changes between them, which missed our mark. The first figure is 25% in RPBE, 25% in BEEF-vdW and 30% in r²SCAN+rVV10. Those on a lattice site were off by 0.70 eV (50%) and 0.75 eV (79%), against measurements that we had marked beforehand as weak.", "For the barriers against measured ones, most of which are of diffusion in the bulk and were set beside the inner hop's, in 15 cases (C, H, N and O), rev-vdW-DF2 was off by a mean 0.24 eV (18% of their mean size), and by 34% in the changes between them, which missed our mark. The first figure is 17% in RPBE, 19% in BEEF-vdW and 19% in r²SCAN+rVV10.", "In random samples, the differences between a case's states and tops moved by a mean 0.01 eV (1% of their mean size) and at most 0.10 eV, in 174 cases, with two more k-points each way in rev-vdW-DF2. Lone atoms' formation energies then moved by a mean 0.01 eV (1% of their mean size) and at most 0.14 eV, in 171 cases. The Bader charges' grid wasn't tested.", "Our DFT code, a second code with its own datasets, differed on the energies between states and tops by a mean 0.02 eV (1% of their mean size) and at most 0.14 eV, in 122 cases, and in r²SCAN+rVV10 by a mean 0.02 eV (1% of their mean size) and at most 0.15 eV, in 122 cases. It didn't repeat the formation energies.", "On lattice sites, a larger slab moved those differences in rev-vdW-DF2 by a mean 0.11 eV (13% of their mean size) and at most 0.53 eV, in 18 cases, and the formation energies by a mean 0.09 eV (5% of their mean size) and at most 0.59 eV, in 20 cases.", "Between the atoms, a larger slab moved those differences in rev-vdW-DF2 by a mean 0.08 eV (4% of their mean size) and at most 0.37 eV, in 9 cases, and the formation energies by a mean 0.05 eV (4% of their mean size) and at most 0.20 eV, in 9 cases.", "With three times the starts, on the same potential, 1 of 119 states and 1 of 15 tops were new or over 0.05 eV lower."], "states": {"on the face": {"mean_formation_energy_eV": {"from": "H2O less H2, in the gas", "rev-vdW-DF2": -0.83, "RPBE": -0.43, "BEEF-vdW": -0.7, "r²SCAN+rVV10": -0.83, "range": "0.40 eV, 57% of their mean size", "signs": "agree"}, "in_rev-vdW-DF2": {"depth_Å": -1.29, "height_over_the_clean_face's_outermost_atoms_Å": 0.62, "nearest_neighbours_Å": {"Si": [1.66], "Mo": [2.07]}, "nearest_other_guest_Å": 2.8, "bader_charge_e": -1.34, "largest_move_of_a_film_atom_Å": 0.22, "strain_energy_of_the_film_without_its_guests_on_the_structures_mesh_eV": 0.48, "wavenumbers_cm-1": "179 415 659", "it_and_its_neighbours_Å": "O 0.00 0.00 0.62; Si 1.22 0.98 0.07; Mo 0.37 -1.64 -0.58; O 2.66 0.85 0.92; O -3.32 2.15 0.91"}}, "shallow": {"energy_over_that_on_the_face_eV": {"rev-vdW-DF2": 1.63, "RPBE": 1.89, "BEEF-vdW": 1.74, "r²SCAN+rVV10": 1.83, "range": "0.26 eV, 15% of their mean size", "signs": "agree"}, "in_rev-vdW-DF2": {"depth_Å": 0.48, "height_over_the_clean_face's_outermost_atoms_Å": -0.41, "nearest_neighbours_Å": {"Si": [1.77], "Mo": [2.1]}, "nearest_other_guest_Å": 2.55, "bader_charge_e": -1.37, "largest_move_of_a_film_atom_Å": 1.31, "strain_energy_of_the_film_without_its_guests_on_the_structures_mesh_eV": 2.92, "wavenumbers_cm-1": "219 315 585", "it_and_its_neighbours_Å": "O 0.00 0.00 -0.41; Si 0.65 -0.53 1.15; Mo -1.69 0.14 -1.66; O 2.18 0.08 0.91; O -3.93 1.39 0.93"}}, "deep": {"energy_over_that_on_the_face_eV": {"rev-vdW-DF2": 3.22, "RPBE": 3.4, "BEEF-vdW": 3.4, "r²SCAN+rVV10": 3.45, "range": "0.23 eV, 7% of their mean size", "signs": "agree"}, "in_rev-vdW-DF2": {"depth_Å": 2.97, "height_over_the_clean_face's_outermost_atoms_Å": -3.51, "nearest_neighbours_Å": {"Si": [1.7], "Mo": [2.01, 2.02, 2.04]}, "nearest_other_guest_Å": 5.03, "bader_charge_e": -1.42, "largest_move_of_a_film_atom_Å": 0.4, "strain_energy_of_the_film_without_its_guests_on_the_structures_mesh_eV": 1.71, "wavenumbers_cm-1": "473 546 684", "it_and_its_neighbours_Å": "O 0.00 0.00 -3.51; Si -1.33 -0.94 -3.05; Mo 1.30 0.79 -2.20; Mo -0.33 1.90 -4.13; Mo 1.11 -0.78 -5.04; O 1.70 1.30 1.04; O -4.19 2.54 1.02"}}}, "barriers": {"rates": "By transition-state theory for one atom, at kT/h over the highest in free energy of the top and the two states, with no tunnelling or count of equivalent paths. Only that atom vibrates, harmonically and as in rev-vdW-DF2, with modes under 50 cm⁻¹ raised to that. At a top it has the two modes across its own motion.", "°C": [200, 300, 400], "from the face to the shallow state": {"route": "PET-MAD's route has 3 saddles, of which DFT tried the highest 2. DFT tried the tops of 2 routes.", "inward": {"barrier_eV": {"rev-vdW-DF2": 1.71, "RPBE": 1.91, "BEEF-vdW": 1.78, "r²SCAN+rVV10": 1.93, "range": "0.22 eV, 12% of their mean size"}, "rev-vdW-DF2_zero_point_change_to_the_top_eV": -0.02, "rev-vdW-DF2_prefactor_at_300_°C_per_s": "5.4e+12", "log10_rate_constant_per_s": {"rev-vdW-DF2": [-5.3, -2.2, 0.1], "RPBE": [-7.4, -3.9, -1.4], "BEEF-vdW": [-6.1, -2.8, -0.4], "r²SCAN+rVV10": [-7.7, -4.1, -1.6], "range": [2.4, 1.9, 1.7]}}, "outward": {"no_single_barrier_or_rate": "In rev-vdW-DF2 on the structures' mesh, the route passes a minimum 0.21 eV under this state, at a depth of -0.1 Å, from which it has to climb 0.22 eV. That minimum would hold the atom, and the top's height wouldn't give the time that this way takes.", "top_over_this_state_eV": {"rev-vdW-DF2": 0.09, "RPBE": 0.02, "BEEF-vdW": 0.04, "r²SCAN+rVV10": 0.11, "range": "0.09 eV, of values near zero"}}, "top_in_rev-vdW-DF2": {"depth_Å": 0.26, "height_over_the_clean_face's_outermost_atoms_Å": -0.11, "nearest_neighbours_Å": {"Si": [1.72], "Mo": [2.08, 2.19]}, "nearest_other_guest_Å": 2.57, "bader_charge_e": -1.39, "largest_move_of_a_film_atom_Å": 1.49, "strain_energy_of_the_film_without_its_guests_on_the_structures_mesh_eV": 3.13, "wavenumbers_cm-1": "298 628", "it_and_its_neighbours_Å": "O 0.00 0.00 -0.11; Si 0.89 -0.39 1.30; Mo -1.41 0.38 -1.59; Mo -0.03 -2.13 -0.63; O 2.36 0.30 0.88; O -3.76 1.63 0.91"}, "minima_on_its_two_sides_in_rev-vdW-DF2": {"outer": {"is": "with one of the film's atoms moved by over 1.5 Å", "depth_Å": -0.1, "eV_against_the_top_on_the_structures_mesh": -0.29}, "inner": {"is": "shallow", "depth_Å": 0.48, "eV_against_the_top_on_the_structures_mesh": -0.08}}}, "from the shallow state to the deep state": {"route": "PET-MAD's route has 6 saddles, of which DFT tried the highest 4. DFT tried the tops of 2 routes.", "inward": {"no_single_barrier_or_rate": "In rev-vdW-DF2 on the structures' mesh, the route passes a minimum 1.64 eV under this state, at a depth of -1.3 Å, from which it has to climb 3.66 eV. That minimum would hold the atom, and the top's height wouldn't give the time that this way takes.", "top_over_this_state_eV": {"rev-vdW-DF2": 2.04, "RPBE": 1.98, "BEEF-vdW": 2.12, "r²SCAN+rVV10": 2.1, "range": "0.14 eV, 7% of their mean size"}}, "outward": {"no_single_barrier_or_rate": "In rev-vdW-DF2 on the structures' mesh, the route passes a minimum 3.23 eV under this state, at a depth of -1.3 Å, from which it has to climb 1.78 eV. That minimum would hold the atom, and the top's height wouldn't give the time that this way takes.", "top_over_this_state_eV": {"rev-vdW-DF2": 0.45, "RPBE": 0.47, "BEEF-vdW": 0.46, "r²SCAN+rVV10": 0.48, "range": "0.03 eV, 6% of their mean size"}}, "top_in_rev-vdW-DF2": {"depth_Å": 3.43, "height_over_the_clean_face's_outermost_atoms_Å": -4.17, "nearest_neighbours_Å": {"Si": [1.69], "Mo": [2.03, 2.04]}, "nearest_other_guest_Å": 5.98, "bader_charge_e": -1.44, "largest_move_of_a_film_atom_Å": 0.47, "strain_energy_of_the_film_without_its_guests_on_the_structures_mesh_eV": 1.79, "wavenumbers_cm-1": "564 670", "it_and_its_neighbours_Å": "O 0.00 0.00 -4.17; Si -0.10 -1.00 -2.81; Mo 0.73 1.88 -4.01; Mo -0.92 -0.30 -5.97; O 2.72 1.25 1.00; O -3.21 2.50 0.99"}, "minima_on_its_two_sides_in_rev-vdW-DF2": {"outer": {"is": "deep", "depth_Å": 3.27, "eV_against_the_top_on_the_structures_mesh": -0.06}, "inner": {"is": "deep", "depth_Å": 2.97, "eV_against_the_top_on_the_structures_mesh": -0.43}}}}, "notes_on_the_results": {"doubts": ["The shallow state has one of the film's atoms 1.3 Å off its site, so its energy includes that rearrangement."]}, "run_times": ["rev-vdW-DF2 single points on a crystal at several volumes in VASP (8 atoms): 710 s on 16 vCPUs (AMD EPYC).", "RPBE single points on a crystal at several volumes in VASP (8 atoms): 120 s on 16 vCPUs (AMD EPYC).", "BEEF-vdW single points on a crystal at several volumes in VASP (8 atoms): 517 s on 16 vCPUs (Intel Xeon).", "r²SCAN+rVV10 single points on a crystal at several volumes in VASP (8 atoms): 455 s on 16 vCPUs (AMD EPYC).", "a search with the learned potential PET-MAD, 9 runs (52 to 55 atoms): 14 to 2,494 s each on 16 vCPUs (AMD EPYC, Intel Xeon).", "rev-vdW-DF2 relaxation of a slab in VASP, with the learned potential PET-MAD choosing the steps, 21 runs (52 to 55 atoms): 545 to 2,112 s each on 16 vCPUs (AMD EPYC, Intel Xeon).", "rev-vdW-DF2 single point on a slab in VASP, with Bader's charges by critic2, 8 runs (52 to 55 atoms): 709 to 873 s each on 16 vCPUs (AMD EPYC, Intel Xeon).", "RPBE, BEEF-vdW and r²SCAN+rVV10 single points on a slab in VASP, 6 runs (52 to 55 atoms): 2,310 to 4,069 s each on 16 vCPUs (AMD EPYC, Intel Xeon).", "rev-vdW-DF2 test for spin in VASP (52 atoms): 1,137 s on 16 vCPUs (AMD EPYC).", "rev-vdW-DF2 test for spin, force constants of a guest, and single point without it in VASP, 5 runs (55 atoms): 2,400 to 3,648 s each on 16 vCPUs (AMD EPYC, Intel Xeon).", "rev-vdW-DF2 search for a saddle in VASP, with the learned potential PET-MAD choosing the steps, 9 runs (55 atoms): 1,595 to 4,881 s each on 16 vCPUs (AMD EPYC, Intel Xeon).", "rev-vdW-DF2 relaxations from a saddle's two sides in VASP, with the learned potential PET-MAD choosing the steps (55 atoms): 2,540 s on 16 vCPUs (AMD EPYC).", "rev-vdW-DF2 band between two minima in VASP, with the learned potential PET-MAD choosing the steps (55 atoms): 7,553 s on 32 vCPUs (AMD EPYC).", "rev-vdW-DF2 relaxation of a molecule, and its single points in four functionals, in VASP, 2 runs (2 to 3 atoms): 132 to 209 s each on 16 vCPUs (AMD EPYC)."]}